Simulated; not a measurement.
{"formula": "CdSiP2", "space_group": "I-42d", "property": "relaxed structure and ground state", "method": {"name": "B3LYP", "program": "dft", "in_general": "The crystal is relaxed with density functional theory in a plane-wave PAW code, using B3LYP, a hybrid functional that was fitted to molecules, with a fifth of exact exchange, with spin. DFT starts from a learned potential's guess (PET-MAD or PET-OMat) where that lies near the starting structure, and from the starting structure too where the guess goes far. A few collinear magnetic orders are tried wherever a moment survives, and the relaxation keeps the starting symmetry unless such an order lowers it. All this is at 0 K, for perfectly ordered crystals, without zero-point energy, spin–orbit coupling, a Hubbard U or long-range dispersion forces. Here r²SCAN relaxes each crystal first and searches its magnetic orders. B3LYP then relaxes it again on a coarser k-mesh, and its energy is corrected to the usual mesh by the change that r²SCAN shows between the two. In HSE06, where we tested it, that leaves an error of about 2 meV per atom in an insulator, and up to 20 in a metal. Where both functionals give a crystal no moments and a gap of over 0.15 eV, and r²SCAN shows that the coarser mesh displaces its structure, that is corrected in the same way."}, "values": {"volume_Å3_per_atom": 22.06, "density_g_per_cm3": 3.81, "formation_energy_eV_per_atom": -0.29, "band_gap_eV": 2.67, "least_direct_gap_eV": 2.67, "magnetic_order": "none"}, "structure": {"cell": {"a": 5.759, "c": 10.64}, "sites": [["Cd", "4a", 0, 0, 0], ["Si", "4b", 0, 0, 0.5], ["P", "8d", 0.2976, 0.25, 0.125]], "relaxed_in": "B3LYP", "starting_structure": "a calculated one from the Open Quantum Materials Database", "before_relaxation": {"space_group": "I-42d", "cell": {"a": 5.714, "c": 10.494}, "sites": [["Cd", "4a", 0, 0, 0], ["Si", "4b", 0, 0, 0.5], ["P", "8d", 0.296, 0.25, 0.125]]}}, "notes_on_the_results": {"notes": ["Relaxed CdSiP₂: space group I-42d, 8 atoms in the primitive cell, 22.06 Å³ per atom, 3.81 g/cm³", "Neighbours: Cd has 4 P at 2.60 Å [CdP₄ tetrahedron, angles 105 to 119°]. Si has 4 P at 2.28 Å [SiP₄ tetrahedron]. P has 2 Si at 2.28 Å (119° apart) and 2 Cd at 2.60 Å. The shortest Cd–Cd distance is 3.92 Å, Cd–Si 3.92 Å and Si–Si 3.92 Å.", "Formation energy: −0.290 eV per atom, from hcp Cd (space group P6_3/mmc), Si (space group Fd-3m) and black P (space group Cmce; measured enthalpies start from red P or else from white P, which lies higher).", "Magnetism: no moments.", "r²SCAN had relaxed the crystal to 21.24 Å³ per atom.", "Band gap (B3LYP): 2.67 eV, direct, at Γ. On this structure r²SCAN's gap is 1.70 eV, and direct."]}, "run_times": {"this_calculation": ["r²SCAN single point, 4 runs (8 atoms): from 3 s (32 k-points) to 17 s (75 k-points, spin-polarised) on 4 vCPUs, summing to 37 s.", "r²SCAN relaxation (8 atoms, 75 k-points, 3 steps): 11 s on 4 vCPUs (Intel Xeon).", "B3LYP relaxation (8 atoms, 32 k-points, 5 steps): 97 s on 16 vCPUs (AMD EPYC).", "r²SCAN single point with band energies, 2 runs (8 atoms, 75 k-points): 9 s (bands at 11 k-points) and 12 s (bands at 38 k-points) on 4 vCPUs (Intel Xeon).", "B3LYP single point with band energies (8 atoms, 75 k-points, bands at 4 k-points): 42 s on 16 vCPUs (AMD EPYC).", "Together these used 42 vCPU-minutes."]}}